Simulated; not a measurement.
{"formula": "Cu2Cr3SbS8", "space_group": "R-3m", "property": "band gap", "method": {"name": "HSE06, without phonons or spin–orbit coupling", "program": "dft", "known_error": "In our tests on 44 magnetic insulators of 3d metals, HSE06 missed the measured gap, mostly an edge of absorption, by 0.7 eV on average, and was usually too wide."}, "notes": ["Whether the gap is direct is judged in the zone of the magnetic cell, which is twice as large as the crystal's primitive cell and folds its bands.", "HSE06 can open a false gap in a magnetic chalcogenide, pnictide or intermetallic compound of V, Cr, Fe, Co or Ni that is really a metal, or make a real gap far too wide: in one of our tests three times the measured one.", "HSE06 with spin–orbit coupling isn't set up here for magnets.", "Spin–orbit coupling, which is left out, may change this gap.", "The remaining notes are on the crystal's structure and ground state.", "r²SCAN can give a metal moments that are too large, or that the real one lacks, and can choose the wrong order."], "caution": "The crystal's structure or ground state is in some doubt; see the notes after the results.", "values": {"band_gap_eV": 0.26, "gap_type": "direct", "least_direct_gap_eV": 0.26, "band_gap_with_spin_orbit_eV": null}, "structure": {"cell": {"a": 7.051, "c": 17.534}, "sites": [["Cu", "6c", 0, 0, 0.3702], ["Cr", "9d", 0.5, 0, 0.5], ["Sb", "3a", 0, 0, 0], ["S", "6c", 0, 0, 0.2406], ["S", "18h", 0.162, 0.838, 0.0898]], "relaxed_in": "r²SCAN", "starting_structure": "a calculated one from the Materials Project"}, "ground_state": {"method": "r²SCAN", "program": "dft", "energy_above_hull_meV_per_atom": 0, "band_gap_eV": 0.0, "band_gap_with_spin_orbit_eV": 0.0, "magnetic_order": "antiferromagnetic"}, "notes_on_the_results": {"notes": ["The remaining notes are on the crystal's structure and ground state.", "The ground state's bands, in r²SCAN, touch or overlap only slightly, and that functional can close a real gap."]}, "run_times": {"this_property": ["HSE06 single point with band energies, 3 runs (28 atoms, 32 k-points, spin-polarised): from 73 s (bands at 3 k-points) to 79 s (bands at 1 k-point) on 32 vCPUs (AMD EPYC), summing to 3.8 min.", "PBEsol+U single point, 6 runs (28 atoms, 4 k-points, spin-polarised): 11 to 18 s each on 4 vCPUs (AMD EPYC), summing to 89 s.", "PBEsol+U search for the lowest filling of the orbitals (28 atoms, 4 k-points, spin-polarised, light settings): 9 s on 4 vCPUs (AMD EPYC).", "HSE06 single point with band energies (28 atoms, 32 k-points, bands at 1 k-point, spin-polarised): 4.4 min on 32 vCPUs (AMD EPYC).", "Together these used 4.5 vCPU-hours."]}}